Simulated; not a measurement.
{"material": "amorphous SiO₂/largely crystalline HfO₂ with an oxide layer of 50% Be and 50% Ho, at 10.9×10¹⁴ cations/cm²", "family": "thinner and thicker dipole layers between amorphous silica and largely crystalline hafnia", "design": {"dopant": "Ho", "codopant": "Be", "share": 50, "cations": 12}, "added_cations_1e14_per_cm2": {"Be": 5.44, "Ho": 5.44}, "method": "Learned potentials made this structure. NEP89 quenched the two films, and PET-MAD relaxed them, and then, with every mass set to 25 u, melted the middle of the stack at 5000 K, held it at 3200 K for 4.5 ps, cooled it to 1400 K in 9 ps and then to 100 K, and relaxed it. r²SCAN in our DFT code at 500 eV (PAW, Γ point, dipole correction) then relaxed it for up to 12 steps, towards 0.12 eV/Å. Atoms tagged 0 stayed where the potentials put them, and those tagged 2 moved as one body. The undoped stacks' and crystalline oxides' values were calculated beforehand in our DFT code, with the same PAW files. A threshold shift is the vacuum step of a blank, which is the same stack with a layer of HfO₂, less this stack's. The learned potential is poor for open 4f shells, so it melted Y in place of Ho, and only the DFT relaxation tells the two apart. There Ho is trivalent, with its 4f electrons held in the core, so their levels are left out of the gap. The blank's layer has as many cations as this one. What HSE06 adds to the blank is taken from a blank with eight. No cell was tested for whether bonds still join the silica to the hafnia.", "check_against_measurements": "At this dose the method failed its check. With La, Al and Y, mean shifts from the blank were 0.37 V off, where predicting no shift gives 0.29, though the three came out in the measured order. From the stack with no layer, which wasn't the check's zero, they were 0.20 V off. The measured values were interpolated or scaled from other doses, and the other elements and quantities are unchecked at this one. No measured shift was compared for Be. No measured shift was compared for Ho.", "limits": "There is no silicon channel, gate metal or fixed charge, and the layer was put at the interface by hand. The potentials have no explicit long-range electrostatics. PET-MAD's energies favour large dipoles more than r²SCAN's do, so it probably exaggerates differences between layers. The slab's free faces can set its gap. The melt's height is fixed by an assumed volume for each oxide, which the added thickness mostly repeats.", "note": "This is one small glass. Its step scatters from glass to glass by 0.6 to 1.2 V, depending on the layer, so only the mean of many is a prediction. A state's shares are as our DFT code divides it among the atoms, and another division would give other shares.", "caution": "Some of these results are doubtful; see the notes after them.", "zero_of_the_shifts": "The blank only adds HfO₂ to HfO₂, which should shift nothing, yet its vacuum step lies 0.41 ± 0.05 V from that of the stack with no layer, for an unknown cause. So the zero of these shifts is unsure by about that much, and those from the blank were mostly more negative than the measured ones. This layer's mean shift is negative from the blank and positive from the stack with no layer, so the calculation doesn't show which way it moves a threshold.", "threshold_shift_of_all_cells_V": {"mean": -0.375, "standard_error": 0.075, "cells": 128, "mean_from_the_stack_with_no_layer": 0.035}, "r2SCAN": {"vacuum_step_hafnia_less_silica_eV": -0.668, "slab_gap_eV": 3.647, "highest_filled_state_shares": {"O": 0.95, "Si": 0.0, "Hf": 0.05, "Ho": 0.0, "Be": 0.0}, "lowest_empty_state_shares": {"O": 0.4, "Si": 0.0, "Hf": 0.56, "Ho": 0.03, "Be": 0.01}, "threshold_shift_V": -1.019, "largest_force_left_eV_per_angstrom": 0.075, "dopants": {"Be": {"effective_coordination_number": 2.93, "oxygen_bond_angstrom": 1.556, "share_of_its_oxygens_on_Si": 0.38, "share_of_its_oxygens_on_Hf": 0.44}, "Ho": {"effective_coordination_number": 4.98, "oxygen_bond_angstrom": 2.238, "share_of_its_oxygens_on_Si": 0.46, "share_of_its_oxygens_on_Hf": 0.42}}, "Si_O_Si_bridges": 41, "oxygens_on_one_Si": 14, "O_O_bonds": 0}, "structure_from_the_learned_potentials": {"cell_angstrom": [10.5, 10.5, 30.0], "elements": "O O O O O Si O Si O O O O Si O Si O Si O Si O O O O Si O Si Si Si O Si O O O Si O Si Si O Si Si O O Si O O Si O Si O O O O O O O Si Si O O O O Si O O O O O O Si O O Si O Hf O O O O Hf Hf O O Hf O O Hf O O Hf O Hf O O O O O Hf O Hf O O O O O O O Hf O O O Hf Hf Hf O O Hf O Hf Hf O O O Hf Hf Hf O O O O O O Hf Hf Hf O O Hf O O O O O O Hf O O O O Ho O Ho Ho O Be Ho O Be O O Be O Ho O O O Be O Ho O Be Be", "tags": "000101110101011001100000000101101110000000101101110011000101111110111101122221211211221121212222121122221221211221121212221111222112111211111212111111111111111111111111111", "positions_angstrom": [[1.98, 3.914, 8.212], [7.871, 2.614, 8.33], [5.545, 5.747, 6.834], [5.596, 5.494, 10.649], [4.013, 0.08, 6.254], [2.698, 1.153, 12.211], [3.699, 3.906, 11.303], [0.804, 5.78, 11.703], [9.98, 6.447, 5.452], [7.967, 4.325, 13.527], [4.756, 4.007, 8.601], [7.29, 9.739, 9.733], [0.583, 4.335, 8.941], [8.924, 9.5, 11.833], [4.793, 6.782, 11.259], [0.914, 9.46, 9.191], [7.845, 2.907, 6.715], [1.84, 5.15, 12.741], [2.146, 10.374, 9.79], [8.814, 4.104, 6.194], [8.344, 1.584, 5.879], [6.611, 7.559, 8.511], [1.002, 4.284, 5.798], [5.262, 9.753, 6.87], [1.362, 9.98, 6.678], [8.335, 0.04, 6.402], [10.143, 5.045, 6.292], [9.161, 3.856, 12.435], [5.351, 8.254, 6.246], [5.777, 1.829, 11.98], [9.974, 2.66, 13.104], [2.798, 0.661, 8.505], [0.926, 7.406, 11.71], [8.019, 10.46, 10.975], [2.315, 0.047, 13.306], [9.176, 7.733, 6.09], [5.084, 4.227, 7.032], [10.095, 8.07, 7.387], [2.203, 3.553, 6.624], [0.196, 9.522, 7.743], [6.27, 3.27, 6.464], [4.989, 9.603, 8.457], [8.086, 5.719, 14.518], [9.394, 0.018, 7.657], [8.909, 1.109, 10.302], [4.952, 4.051, 10.227], [2.123, 1.965, 6.319], [2.985, 4.034, 12.763], [6.832, 0.605, 11.904], [5.827, 2.729, 10.618], [6.756, 10.362, 6.741], [8.835, 9.25, 5.473], [4.891, 7.012, 12.862], [8.107, 7.169, 13.857], [10.26, 2.956, 9.114], [2.582, 0.539, 6.906], [6.294, 7.138, 6.964], [2.851, 9.288, 10.767], [7.734, 7.048, 6.283], [9.844, 5.36, 12.275], [8.505, 3.55, 10.961], [10.043, 5.964, 16.665], [1.144, 6.097, 16.918], [3.741, 4.361, 14.147], [1.873, 1.117, 10.822], [10.331, 5.324, 7.895], [2.315, 2.545, 12.976], [0.934, 5.129, 10.259], [8.804, 2.567, 9.673], [4.328, 0.994, 12.021], [3.7, 4.014, 6.216], [6.06, 8.792, 9.389], [5.171, 7.602, 16.913], [1.767, 7.391, 23.02], [5.265, 0.708, 24.548], [0.017, 1.021, 22.722], [5.264, 3.515, 24.486], [7.868, 0.282, 16.247], [8.768, 2.141, 23.015], [3.582, 9.032, 20.475], [4.932, 2.34, 20.879], [1.765, 0.708, 24.543], [3.375, 3.504, 20.205], [5.65, 10.164, 20.376], [5.269, 8.768, 24.494], [5.268, 7.392, 23.025], [1.685, 4.207, 18.904], [0.331, 9.112, 18.276], [3.518, 10.057, 24.119], [1.941, 7.591, 20.802], [0.019, 10.059, 24.118], [9.623, 5.559, 15.148], [3.517, 1.022, 22.728], [8.768, 5.956, 24.545], [5.262, 5.954, 24.548], [7.021, 8.8, 22.543], [4.199, 9.319, 16.405], [0.017, 6.274, 22.726], [1.763, 10.5, 18.286], [5.131, 7.685, 20.75], [1.766, 5.955, 24.541], [3.517, 6.275, 22.725], [1.763, 3.515, 24.481], [7.016, 6.276, 22.733], [1.345, 10.113, 20.439], [3.51, 3.545, 22.53], [0.014, 4.804, 24.11], [7.104, 7.899, 18.988], [0.017, 8.795, 22.54], [0.057, 6.622, 19.381], [0.036, 1.275, 20.53], [3.513, 4.805, 24.112], [5.266, 2.141, 23.019], [9.116, 10.046, 20.256], [4.17, 2.786, 18.49], [7.018, 10.058, 24.124], [3.503, 0.129, 19.212], [1.766, 2.14, 23.012], [7.318, 9.118, 20.527], [1.77, 8.766, 24.489], [8.766, 3.517, 24.484], [0.012, 3.546, 22.527], [0.581, 3.305, 17.396], [5.256, 6.876, 18.798], [0.062, 8.464, 20.327], [8.737, 7.509, 20.882], [7.015, 3.549, 22.533], [7.017, 1.026, 22.734], [8.769, 8.767, 24.497], [7.197, 2.701, 15.685], [9.888, 2.041, 16.197], [7.015, 4.806, 24.117], [5.373, 1.292, 19.161], [1.959, 6.24, 18.849], [6.59, 5.482, 18.401], [8.772, 0.709, 24.545], [8.484, 6.134, 19.166], [1.772, 2.302, 20.89], [6.979, 2.486, 18.874], [5.953, 2.658, 13.306], [3.799, 5.477, 19.6], [3.526, 8.799, 22.538], [9.571, 4.693, 17.615], [8.768, 7.394, 23.025], [9.069, 7.166, 17.125], [5.415, 10.073, 14.933], [8.813, 2.128, 20.862], [6.772, 5.418, 15.413], [0.686, 1.422, 14.493], [5.468, 0.263, 17.324], [5.993, 3.82, 17.208], [4.326, 9.273, 13.153], [0.566, 1.604, 18.56], [6.349, 0.252, 16.032], [9.34, 9.297, 16.629], [3.269, 6.739, 10.778], [2.281, 7.863, 10.951], [3.557, 8.223, 14.853], [8.334, 4.568, 20.158], [3.156, 4.021, 15.618], [1.854, 3.165, 15.887], [4.747, 6.312, 15.029], [4.116, 4.803, 16.525], [2.462, 10.388, 16.49], [10.271, 9.708, 14.766], [6.966, 3.214, 14.26], [5.458, 8.225, 10.78], [9.831, 8.285, 13.171], [3.282, 8.013, 18.64], [7.887, 3.123, 20.042], [8.351, 1.747, 16.09]]}, "structure_after_r2SCAN": {"cell_angstrom": [10.5, 10.5, 30.0], "elements": "O O O O O Si O Si O O O O Si O Si O Si O Si O O O O Si O Si Si Si O Si O O O Si O Si Si O Si Si O O Si O O Si O Si O O O O O O O Si Si O O O O Si O O O O O O Si O O Si O Hf O O O O Hf Hf O O Hf O O Hf O O Hf O Hf O O O O O Hf O Hf O O O O O O O Hf O O O Hf Hf Hf O O Hf O Hf Hf O O O Hf Hf Hf O O O O O O Hf Hf Hf O O Hf O O O O O O Hf O O O O Ho O Ho Ho O Be Ho O Be O O Be O Ho O O O Be O Ho O Be Be", "tags": "000101110101011001100000000101101110000000101101110011000101111110111101122221211211221121212222121122221221211221121212221111222112111211111212111111111111111111111111111", "positions_angstrom": [[1.98, 3.914, 8.212], [7.871, 2.614, 8.33], [5.545, 5.747, 6.834], [5.546, 5.534, 10.637], [4.013, 0.08, 6.254], [2.527, 1.281, 12.15], [3.642, 3.961, 11.27], [0.763, 5.876, 11.655], [9.98, 6.447, 5.452], [7.752, 4.553, 13.339], [4.756, 4.007, 8.601], [7.316, 9.756, 9.679], [0.583, 4.335, 8.941], [8.883, 9.594, 11.801], [4.695, 6.835, 11.151], [0.914, 9.46, 9.191], [7.845, 2.907, 6.715], [1.841, 5.321, 12.699], [2.112, 10.418, 9.783], [8.814, 4.104, 6.194], [8.344, 1.584, 5.879], [6.611, 7.559, 8.511], [1.002, 4.284, 5.798], [5.262, 9.753, 6.87], [1.362, 9.98, 6.678], [8.335, 0.04, 6.402], [10.143, 5.045, 6.292], [9.036, 4.04, 12.374], [5.351, 8.254, 6.246], [5.658, 1.832, 11.932], [9.784, 2.826, 13.075], [2.798, 0.661, 8.505], [0.899, 7.493, 11.584], [7.926, 10.517, 10.964], [2.115, 0.167, 13.216], [9.176, 7.733, 6.09], [5.084, 4.227, 7.032], [10.095, 8.07, 7.387], [2.203, 3.553, 6.624], [0.196, 9.522, 7.743], [6.27, 3.27, 6.464], [4.989, 9.603, 8.457], [7.807, 5.957, 14.324], [9.394, 0.018, 7.657], [8.778, 1.245, 10.398], [4.921, 4.086, 10.22], [2.123, 1.965, 6.319], [2.896, 4.11, 12.713], [6.632, 0.542, 11.827], [5.78, 2.754, 10.593], [6.756, 10.362, 6.741], [8.835, 9.25, 5.473], [4.616, 7.07, 12.75], [7.921, 7.407, 13.667], [10.26, 2.956, 9.114], [2.582, 0.539, 6.906], [6.294, 7.138, 6.964], [2.833, 9.358, 10.784], [7.734, 7.048, 6.283], [9.801, 5.516, 12.254], [8.476, 3.756, 10.855], [9.683, 6.155, 16.508], [0.771, 6.375, 16.749], [3.641, 4.365, 14.114], [1.744, 1.18, 10.741], [10.331, 5.324, 7.895], [2.109, 2.677, 12.869], [0.908, 5.112, 10.273], [8.78, 2.657, 9.678], [4.156, 1.111, 11.961], [3.7, 4.014, 6.216], [6.077, 8.808, 9.376], [4.75, 7.847, 16.71], [1.317, 7.616, 22.79], [4.815, 0.933, 24.318], [-0.433, 1.247, 22.491], [4.814, 3.74, 24.256], [7.488, 0.469, 16.0], [8.318, 2.366, 22.785], [3.138, 9.248, 20.243], [4.488, 2.531, 20.648], [1.315, 0.934, 24.313], [2.939, 3.703, 19.99], [5.194, 10.37, 20.146], [4.818, 8.994, 24.264], [4.818, 7.617, 22.794], [1.26, 4.409, 18.716], [-0.173, 9.325, 18.03], [3.068, 10.282, 23.889], [1.488, 7.781, 20.578], [-0.431, 10.284, 23.887], [9.328, 5.757, 14.977], [3.066, 1.248, 22.498], [8.317, 6.181, 24.315], [4.812, 6.18, 24.318], [6.571, 9.025, 22.313], [3.781, 9.538, 16.139], [-0.433, 6.5, 22.496], [1.312, 10.659, 18.029], [4.689, 7.896, 20.516], [1.315, 6.18, 24.311], [3.066, 6.5, 22.495], [1.313, 3.741, 24.25], [6.566, 6.501, 22.502], [0.923, 10.281, 20.177], [3.06, 3.77, 22.3], [-0.436, 5.03, 23.88], [6.65, 8.094, 18.764], [-0.434, 9.021, 22.31], [-0.39, 6.821, 19.166], [-0.398, 1.451, 20.314], [3.063, 5.03, 23.882], [4.816, 2.366, 22.789], [8.665, 10.242, 20.053], [3.746, 2.995, 18.26], [6.568, 10.283, 23.894], [3.066, 0.316, 18.933], [1.316, 2.365, 22.782], [6.859, 9.322, 20.296], [1.32, 8.992, 24.259], [8.316, 3.742, 24.254], [-0.438, 3.771, 22.297], [0.224, 3.465, 17.196], [4.814, 7.055, 18.574], [-0.396, 8.66, 20.095], [8.275, 7.713, 20.655], [6.565, 3.774, 22.303], [6.567, 1.251, 22.504], [8.318, 8.993, 24.267], [7.025, 3.012, 15.582], [9.608, 2.116, 16.024], [6.565, 5.031, 23.886], [4.912, 1.492, 18.925], [1.538, 6.443, 18.687], [6.165, 5.682, 18.161], [8.322, 0.934, 24.315], [8.044, 6.344, 18.957], [1.334, 2.493, 20.674], [6.545, 2.674, 18.66], [5.882, 2.668, 13.239], [3.378, 5.674, 19.423], [3.076, 9.024, 22.308], [9.23, 4.852, 17.408], [8.318, 7.62, 22.795], [8.636, 7.312, 16.929], [5.082, 10.208, 14.703], [8.396, 2.34, 20.617], [6.457, 5.679, 15.167], [0.491, 1.476, 14.425], [5.048, 0.506, 17.051], [5.652, 3.991, 17.029], [4.09, 9.349, 12.938], [0.192, 1.792, 18.372], [5.974, 0.407, 15.806], [8.896, 9.419, 16.364], [3.23, 6.82, 10.5], [2.23, 7.91, 10.796], [3.208, 8.379, 14.616], [7.879, 4.765, 19.91], [2.886, 4.169, 15.547], [1.572, 3.33, 15.754], [4.416, 6.49, 14.911], [3.766, 5.062, 16.443], [2.022, 10.635, 16.218], [10.032, 9.811, 14.642], [6.806, 3.429, 14.133], [5.451, 8.262, 10.761], [9.774, 8.341, 13.086], [2.822, 8.207, 18.42], [7.455, 3.312, 19.814], [8.055, 1.914, 15.91]]}, "notes_on_the_results": {"known_limit": "Where our DFT code holds a lanthanide's 4f shell in the core, it uses pslibrary's PAW files with an added f projector. That projector was set by agreement with VASP, so a repeat in VASP isn't wholly independent. "}, "run_times": ["melt and quench of 2 cells with the learned potential PET-MAD, 64 runs (171 atoms): 2,297 to 5,352 s each on 4 vCPUs (AMD EPYC, Intel Xeon).", "r²SCAN relaxation in our DFT code, 128 runs (171 atoms): 134 to 730 s each on 16 vCPUs (AMD EPYC, Intel Xeon).", "HSE06 single point in our DFT code, 4 runs (171 atoms): 404 to 484 s each on 16 vCPUs (AMD EPYC)."]}